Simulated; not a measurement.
{"formula": "W2MoSe6", "space_group": "P-6m2", "property": "electronic permittivity and Born charges", "method": {"name": "HSE06 perturbation theory, with the ions held, on the structure from r²SCAN+rVV10", "program": "dft", "known_error": "In our tests of HSE06 on 19 crystals without moments, the electronic permittivity was typically 2% from the measured one, and at worst 35% too low."}, "notes": ["The indices and the reflectance, at normal incidence, hold well below the gap and above the vibrations, and the polarisability is by Clausius and Mossotti's relation. A single permittivity is a mean over directions, and the single index and the reflectance follow from the mean electronic permittivity. The principal indices are listed lowest first, and the birefringence is their spread.", "Tensors have x along a and y in the plane of a and b, and a Born tensor is that of the atom at its site's listed position, with a row for each direction of the field. An element's sites are numbered in the structure's order.", "The structure's stability wasn't tested in HSE06.", "The values leave out spin–orbit coupling.", "The remaining notes are on the crystal's structure and ground state.", "The gap in r²SCAN+rVV10 is typically 20 to 30% too narrow, by our tests."], "caution": "Some of these results are doubtful; see the notes after them.", "structure": {"cell": {"a": 3.301, "c": 20.302}, "sites": [["W", "2g", 0, 0, 0.3232], ["Mo", "1c", "1/3", "2/3", 0], ["Se", "2g", 0, 0, 0.0817], ["Se", "2h", "1/3", "2/3", 0.2412], ["Se", "2h", "1/3", "2/3", 0.4052]], "relaxed_in": "r²SCAN+rVV10", "starting_structure": "a calculated one from the Alexandria database"}, "values": {"electronic_permittivity": 11.2, "refractive_index": 3.34, "principal_refractive_indices": [2.325, 3.751, 3.751], "birefringence": 1.426, "reflectance_below_the_gap": 0.291, "electronic_polarisability_Å3_per_formula_unit": 35.3, "electronic_permittivity_tensor": [[14.1, 0, 0], [0, 14.1, 0], [0, 0, 5.41]], "born_charges_e": [{"site": "W", "mean": -0.97, "tensor": [[-1.2, 0, 0], [0, -1.2, 0], [0, 0, -0.51]]}, {"site": "Mo", "mean": -1.41, "tensor": [[-1.8, 0, 0], [0, -1.8, 0], [0, 0, -0.64]]}, {"site": "Se1", "mean": 0.71, "tensor": [[0.9, 0, 0], [0, 0.9, 0], [0, 0, 0.33]]}, {"site": "Se2", "mean": 0.49, "tensor": [[0.61, 0, 0], [0, 0.61, 0], [0, 0, 0.25]]}, {"site": "Se3", "mean": 0.48, "tensor": [[0.6, 0, 0], [0, 0.6, 0], [0, 0, 0.25]]}]}, "ground_state": {"method": "r²SCAN+rVV10", "program": "dft", "energy_above_hull_meV_per_atom": 11, "magnetic_order": "none"}, "notes_on_the_results": {"notes": ["Where the gap without exact exchange is narrow or closed, as it is here, HSE06's electronic permittivity can be far off.", "The remaining notes are on the crystal's structure and ground state.", "In a separate calculation of its elastic constants at 0 K, a strain lowered the structure's energy, so it came out mechanically unstable. These values are for it undistorted.", "The crystal lies 11 meV per atom above another structure of this formula, one from our own calculations in space group Cmcm."]}, "run_times": {"this_property": ["HSE06 single point (9 atoms, 98 k-points): 28 s on 16 vCPUs (AMD EPYC).", "HSE06 DFPT permittivity and Born charges with their ground state (9 atoms, 98 k-points, further k-points of its own for the field's response): 3.7 min on 32 vCPUs (AMD EPYC).", "Together these used 2.1 vCPU-hours."]}}